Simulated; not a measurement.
{"formula": "V7Au", "space_group": "I4/mmm", "property": "optical response and colour of a metal", "method": {"name": "r²SCAN", "program": "dft", "known_error": "In our tests on 21 metals, its reflectance near 633 nm missed the measured one by 4 percentage points in the median, but by 19 to 28 in copper, TiN and AuAl₂, and in an earlier test by 38 in VN."}, "notes": ["The spectrum is that of independent particles, without local fields or spin–orbit coupling. The free electrons' damping isn't calculated, but taken as 0.1 eV. The transitions between bands are smeared by 0.1 eV, and their lifetimes, which would smooth peaks and dips, are left out.", "A reflectance is a flat surface's at normal incidence, and the colour is that of its mirror reflection in daylight. They and ε are means over polarisations. The film is free-standing and has that mean ε, and the sunlight is AM1.5G. The sphere is far smaller than the wavelength, and a value for a range is a mean over photon energy. The dip is the lowest clear local minimum from 390 to 750 nm, and its place is only rough.", "These are the figures of the magnetic order that is given, and can change much with that order. The plasma energy and colour can be far off if the moments are false.", "The lowest plasmon is taken as the first energy at which ε₁ rises through zero with an ε₂ under 2, or under 5 if that zero is sharp. The strongest peak of energy loss can lie far higher. Over 8 eV ε₁ often grazes zero, so the plasmon can be many eV wide, and another zero could have counted. Its energy hasn't been tested against measurement."], "caution": "The crystal's structure or ground state is in some doubt; see the notes after the results.", "values": {"unscreened_plasma_energy_of_free_electrons_eV": 3.95, "least_unscreened_plasma_energy_over_polarisations_eV": 3.86, "polarisation_of_plasmon_and_onset": "none, as they are those of the mean ε", "lowest_plasmon_eV": 14.71, "interband_onset_eV": null, "reflectance_percent": {"450 nm": 55, "550 nm": 56, "633 nm": 62, "650 nm": 62}, "permittivity_at_633_nm": {"ε1": -5.5, "ε2": 25}, "dip_in_reflectance": {"wavelength_nm": 500, "reflectance_percent": 51}, "interband_ε2": {"0.5 eV": 109, "0.75 eV": 102, "1 eV": 72, "1.25 eV": 49, "1.5 eV": 34, "2 eV": 24, "3 eV": 25, "5 eV": 6.8}, "plasmonic_quality_−ε1/ε2_at_633_nm": 0.22, "colour_CIELAB": {"L*": 80, "a*": 5, "b*": 2, "C*": 6}, "sunlight_absorbed_by_an_opaque_piece_percent": 35, "daylight_through_a_10_nm_film_percent": 20, "width_of_hyperbolic_range_eV": 0.0, "absorption_of_a_small_sphere_in_water_um2_per_um3": {"400 to 700 nm": 11, "700 to 1350 nm": 3.4}, "mean_interband_ε2_from_800_to_2500_nm": 71}, "structure": {"cell": {"a": 4.24, "c": 12.141}, "sites": [["V", "2a", 0, 0, 0], ["V", "4e", 0, 0, 0.2449], ["V", "8g", 0, 0.5, 0.1325], ["Au", "2b", 0, 0, 0.5]], "relaxed_in": "r²SCAN", "starting_structure": "a calculated one from the Alexandria database"}, "ground_state": {"method": "r²SCAN", "program": "dft", "energy_above_hull_meV_per_atom": 21, "magnetic_order": "antiferromagnetic", "kind_of_order_is_decided_in_this_method": false}, "notes_on_the_results": {"notes": ["The free electrons' plasma energy is 3.95 eV (4.0 across c and 3.9 along c). The mean ε₁ first rises through zero at 0.50 eV, but with an ε₂ of 121 that is too damped to count as a plasmon. The lowest zero that is sharp, or has little loss, is the plasmon at 14.71 eV.", "Up to 8 eV, the mean ε₂ of the transitions between bands has a local peak of 26 at 3.0 eV. It is already over 1 at 0.3 eV, the lowest energy that is looked at, so no onset is given. A clear window, in which it stays under 1 just above the plasmon, is looked for only where the plasmon lies under 5 eV.", "At 633 nm, depending on the polarisation, it reflects 61% across c and 64% along c, a contrast of 4 points by the unrounded values.", "Between 0.5 and 5 eV, a small sphere of it in water absorbs with its most prominent peak at 2.38 eV, where its cross-section for each volume is 13 μm² per μm³ and ε is 0.02 + 16i for the polarisation that absorbs most. By 5 eV that cross-section has risen further, to 54. The sphere's plasmon needs ε₁ near −3.5 and a small ε₂.", "From 3.01 eV to 3.36 eV, ε₁ is negative for one polarisation and positive for another, and that is the widest of several such stretches. But to count as hyperbolic it has to be larger in size than ε₂ in both, and no such range is 0.05 eV wide. Within that stretch it comes nearest at 3.24 eV, where ε is −4.5 + 27i across c and 0.77 + 23i along c.", "The remaining notes are on the crystal's structure and ground state.", "Another structure of this formula, one built by analogy with a form of V₆AuGa, in space group Pm-3, lies 20 meV per atom below the crystal.", "The magnetic order is undecided, since the lowest states are too close to rank with confidence. DFT often gives a metal weak moments that the real one lacks, so this one's may not be real."]}, "run_times": {"this_property": ["r²SCAN single point with independent-particle optics (8 atoms, 800 k-points, 70 empty bands, spin-polarised): 48 min on 4 vCPUs (AMD EPYC)."]}}